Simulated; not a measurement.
{"formula": "CeZn2Al2", "space_group": "I4/mmm", "property": "electric field gradients and quadrupole couplings", "method": {"name": "r²SCAN", "program": "dft", "known_error": "In our tests on 74 crystals, none a known magnet or with a U, 83 quadrupole couplings lay typically 10% from the measured ones, but small ones can be far off, and in four salts with nearly degenerate d orbitals Fe's Mössbauer splittings were mostly 1.6 to 3 times too large."}, "notes": ["The gradients are for atoms at rest. Vzz is the tensor's principal value of largest size. A coupling is the size of eQVzz/h, for the isotope's tabulated quadrupole moment Q (Stone, IAEA, INDC(NDS)-0833, 2021).", "Spin–orbit coupling is left out, which can move the gradients at and beside Ce. In our tests it moved some heavy elements' by next to nothing, and Bi's in Bi₂Se₃ by over half.", "The gradients are those of the magnetic state, whose order, uneven filling of the orbitals or slight distortion can give a site a gradient or an asymmetry that the structure's symmetry forbids. Where it makes a site's atoms differ, the largest is given. An NQR line leaves out the hyperfine field of that order, which would split it.", "The remaining notes are on the crystal's structure and ground state.", "r²SCAN leaves the 4f electron of trivalent Ce at the Fermi level, which can make an insulator a metal. A partly filled 4f shell has several states in r²SCAN, and a calculation can end in one that is up to 0.1 eV per atom above the lowest.", "r²SCAN can give a metal moments that are too large, or that the real one lacks, and can choose the wrong order."], "caution": "Some of these results are doubtful; see the notes after them.", "structure": {"cell": {"a": 4.19, "c": 10.942}, "sites": [["Ce", "2a", 0, 0, 0], ["Zn", "4e", 0, 0, 0.3882], ["Al", "4d", 0, 0.5, 0.25]], "relaxed_in": "r²SCAN", "starting_structure": "a calculated one from the Materials Project"}, "values": {"sites": {"Ce": {"Vzz_1e21_V_per_m2": null}, "Zn": {"Vzz_1e21_V_per_m2": null}, "Al": {"Vzz_1e21_V_per_m2": -1.87, "asymmetry": 0.01, "Vzz_axis": "along c", "isotope": "27Al", "quadrupole_coupling_size_MHz": 6.61, "highest_NQR_line_MHz": 1.98}}}, "ground_state": {"method": "r²SCAN", "program": "dft", "energy_above_hull_meV_per_atom": 0, "magnetic_order": "antiferromagnetic", "kind_of_order_is_decided_in_this_method": false}, "notes_on_the_results": {"notes": ["In 10²¹ V/m², Vzz comes out as +6.25 (asymmetry 0.00) at Ce. That isn't given as a value, since the f shell may be partly filled, and this calculation can't be relied on for which of its orbitals are filled.", "In 10²¹ V/m², Vzz comes out as +0.04 (asymmetry 0.94) at Zn. That isn't given as a value, since it changes much with the k-points.", "By Löwdin's projections, Al's p orbital along the axis of Vzz holds 1.05 electrons, and the two across it 0.82 each on average. These counts move charge from anions to cations, so they compare only between sites with like neighbours, and to about 0.03 electron. In our tests such counts followed large changes of a gradient, but not always those of about 10%.", "Where the asymmetry is near 1, Vzz's sign and axis say little.", "The remaining notes are on the crystal's structure and ground state.", "The magnetic order is undecided, since the lowest states are too close to rank with confidence."]}, "run_times": {"this_property": ["r²SCAN single point with electric field gradients, 2 runs (20 atoms, spin-polarised): 63 s (288 k-points) and 95 s (540 k-points) on 16 vCPUs (AMD EPYC).", "r²SCAN single point (20 atoms, 288 k-points, spin-polarised): 74 s on 16 vCPUs (AMD EPYC).", "Together these used 62 vCPU-minutes."]}}